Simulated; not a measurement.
{"formula": "NdIr2Si2", "space_group": "P4/nmm", "property": "Bader charges", "method": {"name": "r²SCAN, with Bader's analysis of the density", "program": "our DFT code", "known_error": "In our tests on ten compounds of lanthanides with 4f in the core, our DFT code's charge on the lanthanide was 0.03 to 0.08 e higher than VASP's, and no other element's differed by more."}, "notes": ["Sites are numbered by element in the order of the structure's list, and are given only where an element's atoms differ by 0.05 e or more.", "A Bader charge is not an oxidation state: in a salt it's usually smaller, and in an alloy it also counts how the atoms share the space.", "Our own script averages the atoms' charges, and gives any maximum of the density on a bond between two like atoms of a non-metal or metalloid to those atoms.", "Electrons between the atoms, as in an electride, count as an atom's unless the density has a maximum there.", "The values leave out spin–orbit coupling.", "The remaining notes are on the crystal's structure and ground state.", "A real form can lie above another if it is made at high pressure or temperature. DFT can also misrank two forms, as r²SCAN puts rutile above anatase, and hcp Co above bcc.", "Nd is calculated as trivalent, with its 4f electrons held in the core, so their moment and levels are left out. Its PAW file is pslibrary's, regenerated with an added f projector that was set by agreement with VASP.", "The ground state's values with spin–orbit coupling are our DFT code's without it, plus the changes that VASP finds in r²SCAN, since our DFT code can't add it with our PAW files that hold 4f electrons in the core."], "caution": "The crystal's structure or ground state is in some doubt; see the notes after the results.", "values": {"mean_charges_e": {"Nd": 1.66, "Ir": -1.8, "Si": 0.96}, "charges_of_unlike_sites_e": {"Ir1": -1.39, "Ir2": -2.2}, "mean_basin_volumes_Å3": {"Nd": 17.7, "Ir": 23.0, "Si": 11.1}}, "structure": {"origin_choice": 2, "cell": {"a": 4.169, "c": 9.868}, "sites": [["Nd", "2c", 0.25, 0.25, 0.2554], ["Ir", "2a", 0.75, 0.25, 0], ["Ir", "2c", 0.25, 0.25, 0.6266], ["Si", "2b", 0.75, 0.25, 0.5], ["Si", "2c", 0.25, 0.25, 0.8711]], "relaxed_in": "r²SCAN", "starting_structure": "a calculated one from the Materials Project"}, "ground_state": {"method": "r²SCAN", "program": "our DFT code", "energy_above_hull_meV_per_atom": 26, "magnetic_order_without_4f_moments": "none"}, "notes_on_the_results": {"notes": ["The remaining notes are on the crystal's structure and ground state.", "The crystal lies 26 meV per atom above another structure of this formula, one from the Materials Project in space group I4/mmm."]}, "run_times": {"this_property": ["Our DFT code, r²SCAN single point with Bader charges (10 atoms, 576 k-points): 60 s on 4 vCPUs (AMD EPYC)."]}}